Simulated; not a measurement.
{"material": "amorphous SiO₂/largely crystalline HfO₂ with an oxide layer of 75% La and 25% Zr", "family": "dipole layers between amorphous silica and largely crystalline hafnia", "design": {"dopant": "La", "codopant": "Zr", "share": 25}, "added_cations_1e14_per_cm2": {"La": 5.44, "Zr": 1.81}, "method": "Learned potentials made this structure. NEP89 quenched the two films, and PET-MAD relaxed them, and then, with every mass set to 25 u, melted the middle of the stack at 5000 K, held it at 3200 K for 4.5 ps, cooled it to 1400 K in 9 ps and then to 100 K, and relaxed it. r²SCAN at 500 eV (PAW, Γ point, dipole correction) then relaxed it for up to 12 steps, towards 0.12 eV/Å. Atoms tagged 0 stayed where the potentials put them, and those tagged 2 moved as one body. The undoped stacks' and crystalline oxides' values were calculated beforehand in the DFT code, with the same PAW files. A threshold shift is the vacuum step of a blank, which is the same stack with a layer of HfO₂, less this stack's.", "check_against_measurements": "This method missed its check: for six elements, differences between mean shifts were 0.32 V off, where 0.25 was allowed and predicting no change gives 0.44. That supports a large change's direction, and not its size. The other quantities are unchecked. No measured shift was compared for Zr.", "limits": "There is no silicon channel, gate metal or fixed charge, and the layer was put at the interface by hand. The potentials have no explicit long-range electrostatics. PET-MAD's energies favour large dipoles more than r²SCAN's do, so it probably exaggerates differences between layers. The slab's free faces can set its gap. The melt's height is fixed by an assumed volume for each oxide, which the added thickness mostly repeats.", "note": "This is one small glass. Its step scatters from glass to glass by 0.6 to 1.2 V, depending on the layer, so only the mean of many is a prediction. A state's shares are as the DFT code divides it among the atoms, and another division would give other shares.", "zero_of_the_shifts": "The blank only adds HfO₂ to HfO₂, which should shift nothing, yet its vacuum step lies 0.26 ± 0.05 V from that of the stack with no layer, for an unknown cause. So the zero of these shifts is unsure by about that much, and those from the blank were mostly more negative than the measured ones.", "threshold_shift_of_all_cells_V": {"mean": -0.582, "standard_error": 0.071, "cells": 128, "mean_from_the_stack_with_no_layer": -0.317}, "r2SCAN": {"vacuum_step_hafnia_less_silica_eV": -0.811, "slab_gap_eV": 4.227, "highest_filled_state_shares": {"O": 0.95, "Si": 0.0, "Hf": 0.04, "La": 0.0, "Zr": 0.0}, "lowest_empty_state_shares": {"O": 0.41, "Si": 0.02, "Hf": 0.09, "La": 0.17, "Zr": 0.31}, "threshold_shift_V": -0.733, "largest_force_left_eV_per_angstrom": 0.111, "dopants": {"La": {"effective_coordination_number": 5.64, "oxygen_bond_angstrom": 2.449, "share_of_its_oxygens_on_Si": 0.52, "share_of_its_oxygens_on_Hf": 0.48}, "Zr": {"effective_coordination_number": 4.87, "oxygen_bond_angstrom": 2.064, "share_of_its_oxygens_on_Si": 0.4, "share_of_its_oxygens_on_Hf": 0.6}}, "Si_O_Si_bridges": 41, "oxygens_on_one_Si": 14, "O_O_bonds": 0}, "structure_from_the_learned_potentials": {"cell_angstrom": [10.5, 10.5, 30.0], "elements": "O Si Si Si O O O Si O O O O O O O Si O O Si Si O O Si O O Si O O Si O Si O Si O Si O O O Si O O O O O Si Si O O O Si O O O O Si O O Si O O O O O Si O Si O Si Si Si O O O O O Hf O Hf O O Hf Hf Hf Hf Hf O O O Hf O O O O Hf O Hf O O O O O O O O O O O O O Hf O Hf Hf O Hf Hf O O O O Hf Hf O O O Hf O O Hf O Hf Hf Hf O O O Hf O O O O Hf O O La O O O O O O O O Zr La O La O La O La O Zr O La", "tags": "111010100110101011000100100011101000011111101111011010101000010100111010111121111111212121222221221212221222122122211111211122211122221122122121111111111111111111111", "positions_angstrom": [[8.691, 9.662, 13.666], [6.246, 8.499, 10.581], [1.2, 7.878, 12.021], [6.634, 8.382, 7.708], [9.842, 1.179, 15.022], [3.826, 2.789, 9.023], [7.505, 8.699, 11.625], [9.465, 2.589, 8.476], [0.504, 2.255, 8.012], [4.272, 8.095, 13.988], [1.468, 6.844, 10.735], [0.215, 10.23, 7.969], [6.545, 6.693, 14.167], [9.564, 5.928, 6.288], [5.091, 9.534, 11.094], [0.152, 10.073, 6.334], [0.449, 2.071, 12.376], [7.036, 4.99, 11.913], [8.408, 1.641, 6.039], [4.251, 2.934, 7.483], [5.741, 6.997, 7.71], [4.143, 0.148, 13.269], [5.97, 5.375, 7.631], [7.142, 5.053, 6.567], [5.848, 6.931, 10.574], [5.689, 0.572, 6.301], [8.088, 7.968, 7.165], [10.138, 7.206, 8.599], [10.298, 1.44, 11.052], [2.38, 8.954, 12.33], [6.126, 5.283, 10.619], [8.391, 1.663, 7.674], [3.936, 3.054, 10.615], [6.766, 9.087, 9.15], [2.854, 0.858, 6.347], [1.548, 0.157, 5.674], [4.211, 0.313, 5.631], [1.05, 0.816, 10.194], [10.385, 7.04, 10.183], [6.713, 0.549, 12.459], [4.754, 4.422, 11.011], [8.738, 1.889, 17.142], [2.499, 3.217, 11.301], [4.683, 4.481, 7.184], [8.036, 10.118, 12.256], [3.249, 9.292, 13.661], [2.473, 3.092, 13.969], [9.462, 2.445, 10.083], [3.076, 2.492, 6.422], [8.822, 10.423, 15.098], [0.761, 7.286, 13.452], [6.43, 4.784, 9.066], [9.308, 6.051, 10.787], [9.149, 4.119, 8.079], [5.226, 7.192, 14.965], [2.651, 0.53, 7.957], [10.303, 8.397, 11.25], [9.586, 7.378, 7.065], [9.504, 0.503, 5.64], [8.792, 3.213, 5.64], [6.974, 1.133, 5.45], [4.724, 1.774, 11.278], [6.045, 9.573, 6.795], [5.153, 0.398, 11.994], [5.433, 1.809, 7.338], [8.686, 4.574, 6.585], [9.159, 0.37, 11.435], [10.216, 2.067, 16.4], [1.53, 3.291, 12.626], [1.196, 0.878, 8.591], [7.239, 3.932, 15.917], [10.424, 8.464, 6.168], [8.336, 2.601, 20.824], [1.422, 10.397, 20.718], [3.076, 2.635, 18.938], [8.421, 6.571, 19.292], [10.152, 1.263, 22.735], [3.122, 4.084, 20.382], [4.871, 7.941, 20.809], [4.929, 5.082, 20.343], [4.691, 1.413, 19.123], [10.122, 4.017, 20.453], [10.197, 9.245, 20.468], [6.664, 9.226, 20.437], [6.652, 5.042, 24.123], [1.428, 2.64, 20.909], [4.903, 8.994, 24.488], [2.903, 5.275, 18.672], [4.903, 7.626, 23.017], [10.2, 2.577, 19.066], [3.147, 3.791, 22.537], [6.651, 6.509, 22.729], [10.155, 3.791, 22.54], [10.151, 5.04, 24.126], [3.149, 1.262, 22.732], [8.521, 1.307, 19.208], [4.899, 3.744, 24.488], [1.404, 8.99, 24.489], [5.645, 8.047, 16.312], [10.15, 6.51, 22.733], [9.956, 5.279, 18.638], [1.404, 3.744, 24.5], [1.401, 0.933, 24.55], [8.401, 0.937, 24.549], [1.099, 1.38, 16.959], [8.398, 6.188, 24.547], [6.658, 3.789, 22.54], [4.902, 0.935, 24.542], [6.78, 7.9, 18.891], [4.902, 2.376, 23.016], [6.659, 9.039, 22.534], [1.392, 1.357, 19.272], [1.401, 7.625, 23.014], [1.4, 6.187, 24.547], [8.402, 7.627, 23.015], [1.326, 6.523, 19.014], [1.298, 5.159, 20.585], [8.4, 5.136, 20.754], [10.239, 0.044, 18.83], [1.418, 7.844, 20.841], [10.152, 10.287, 24.12], [3.14, 9.163, 20.362], [7.169, 10.314, 18.418], [7.295, 0.208, 15.621], [3.153, 6.511, 22.733], [6.654, 10.29, 24.119], [10.154, 9.04, 22.533], [8.399, 7.877, 20.899], [6.651, 3.968, 20.326], [6.629, 2.418, 18.756], [1.401, 2.378, 23.024], [8.404, 2.38, 23.022], [3.151, 10.287, 24.119], [8.407, 3.745, 24.498], [5.003, 10.397, 20.377], [7.0, 5.16, 18.647], [3.15, 5.039, 24.124], [6.655, 1.261, 22.729], [8.405, 10.389, 20.674], [4.903, 6.187, 24.55], [8.405, 8.994, 24.49], [6.664, 2.014, 16.469], [3.151, 9.039, 22.532], [4.916, 2.623, 20.823], [4.832, 6.482, 18.445], [3.008, 0.1, 18.766], [0.75, 4.644, 12.879], [1.192, 6.844, 16.902], [9.29, 9.294, 16.165], [10.143, 7.897, 18.946], [10.432, 3.647, 16.166], [9.434, 5.734, 14.944], [4.386, 5.842, 15.346], [8.809, 5.01, 16.609], [1.077, 9.075, 16.966], [4.918, 1.288, 17.118], [3.286, 1.518, 15.442], [5.435, 2.369, 14.871], [1.367, 5.478, 14.929], [8.292, 6.936, 17.155], [8.779, 6.629, 12.891], [2.825, 7.985, 18.715], [7.392, 8.782, 17.068], [2.457, 9.77, 14.991], [5.775, 4.386, 13.923]]}, "structure_after_r2SCAN": {"cell_angstrom": [10.5, 10.5, 30.0], "elements": "O Si Si Si O O O Si O O O O O O O Si O O Si Si O O Si O O Si O O Si O Si O Si O Si O O O Si O O O O O Si Si O O O Si O O O O Si O O Si O O O O O Si O Si O Si Si Si O O O O O Hf O Hf O O Hf Hf Hf Hf Hf O O O Hf O O O O Hf O Hf O O O O O O O O O O O O O Hf O Hf Hf O Hf Hf O O O O Hf Hf O O O Hf O O Hf O Hf Hf Hf O O O Hf O O O O Hf O O La O O O O O O O O Zr La O La O La O La O Zr O La", "tags": "111010100110101011000100100011101000011111101111011010101000010100111010111121111111212121222221221212221222122122211111211122211122221122122121111111111111111111111", "positions_angstrom": [[8.622, 9.487, 13.568], [6.159, 8.476, 10.539], [1.12, 7.812, 11.987], [6.634, 8.382, 7.708], [9.67, 1.02, 14.876], [3.826, 2.789, 9.023], [7.414, 8.617, 11.573], [9.465, 2.589, 8.476], [0.504, 2.255, 8.012], [4.141, 7.981, 13.795], [1.418, 6.783, 10.71], [0.215, 10.23, 7.969], [6.4, 6.589, 14.081], [9.564, 5.928, 6.288], [5.009, 9.536, 11.005], [0.152, 10.073, 6.334], [0.38, 1.995, 12.354], [6.966, 4.935, 11.864], [8.408, 1.641, 6.039], [4.251, 2.934, 7.483], [5.741, 6.997, 7.71], [4.054, 0.072, 13.192], [5.97, 5.375, 7.631], [7.142, 5.053, 6.567], [5.751, 6.911, 10.539], [5.689, 0.572, 6.301], [8.088, 7.968, 7.165], [10.138, 7.206, 8.599], [10.243, 1.361, 11.028], [2.253, 8.954, 12.212], [6.055, 5.273, 10.595], [8.391, 1.663, 7.674], [3.886, 3.041, 10.606], [6.766, 9.087, 9.15], [2.854, 0.858, 6.347], [1.548, 0.157, 5.674], [4.211, 0.313, 5.631], [1.021, 0.771, 10.185], [10.339, 6.927, 10.164], [6.663, 0.465, 12.413], [4.67, 4.429, 10.99], [8.539, 1.71, 16.97], [2.42, 3.16, 11.231], [4.683, 4.481, 7.184], [7.978, 10.019, 12.186], [3.147, 9.217, 13.538], [2.364, 3.092, 13.89], [9.437, 2.405, 10.075], [3.076, 2.492, 6.422], [8.661, 10.261, 14.991], [0.764, 7.222, 13.436], [6.43, 4.784, 9.066], [9.262, 5.897, 10.684], [9.149, 4.119, 8.079], [5.048, 7.08, 14.816], [2.651, 0.53, 7.957], [10.177, 8.248, 11.256], [9.586, 7.378, 7.065], [9.504, 0.503, 5.64], [8.792, 3.213, 5.64], [6.974, 1.133, 5.45], [4.702, 1.792, 11.301], [6.045, 9.573, 6.795], [5.096, 0.366, 11.955], [5.433, 1.809, 7.338], [8.686, 4.574, 6.585], [9.103, 0.279, 11.37], [10.023, 1.907, 16.251], [1.429, 3.248, 12.538], [1.196, 0.878, 8.591], [7.105, 3.748, 15.742], [10.424, 8.464, 6.168], [8.092, 2.393, 20.632], [1.187, 10.181, 20.53], [2.849, 2.434, 18.718], [8.172, 6.369, 19.109], [9.902, 1.027, 22.535], [2.872, 3.863, 20.186], [4.623, 7.717, 20.592], [4.674, 4.854, 20.177], [4.457, 1.202, 18.932], [9.874, 3.814, 20.266], [9.954, 9.035, 20.279], [6.43, 9.03, 20.258], [6.402, 4.806, 23.923], [1.202, 2.424, 20.713], [4.653, 8.758, 24.288], [2.664, 5.076, 18.496], [4.653, 7.39, 22.818], [9.968, 2.379, 18.884], [2.897, 3.556, 22.338], [6.401, 6.274, 22.529], [9.905, 3.556, 22.341], [9.901, 4.805, 23.926], [2.899, 1.027, 22.532], [8.292, 1.101, 19.033], [4.648, 3.509, 24.288], [1.154, 8.755, 24.289], [5.397, 7.94, 16.169], [9.9, 6.275, 22.533], [9.715, 5.078, 18.457], [1.153, 3.508, 24.3], [1.15, 0.698, 24.35], [8.151, 0.701, 24.349], [0.89, 1.197, 16.815], [8.148, 5.953, 24.347], [6.408, 3.554, 22.34], [4.652, 0.699, 24.342], [6.562, 7.724, 18.709], [4.652, 2.14, 22.817], [6.409, 8.803, 22.334], [1.159, 1.153, 19.091], [1.151, 7.39, 22.815], [1.15, 5.951, 24.347], [8.152, 7.392, 22.815], [1.083, 6.319, 18.846], [1.047, 4.943, 20.404], [8.155, 4.93, 20.571], [10.004, -0.152, 18.659], [1.177, 7.624, 20.651], [9.901, 10.052, 23.921], [2.902, 8.96, 20.174], [6.934, 10.137, 18.239], [7.111, 0.042, 15.437], [2.903, 6.276, 22.533], [6.404, 10.055, 23.919], [9.904, 8.804, 22.334], [8.153, 7.663, 20.711], [6.405, 3.76, 20.136], [6.396, 2.228, 18.568], [1.151, 2.142, 22.824], [8.153, 2.144, 22.822], [2.9, 10.051, 23.919], [8.156, 3.51, 24.299], [4.761, 10.177, 20.175], [6.729, 4.978, 18.486], [2.9, 4.804, 23.924], [6.405, 1.026, 22.53], [8.166, 10.185, 20.5], [4.653, 5.952, 24.35], [8.155, 8.758, 24.291], [6.472, 1.839, 16.298], [2.901, 8.803, 22.332], [4.666, 2.395, 20.628], [4.6, 6.309, 18.324], [2.771, -0.105, 18.571], [0.628, 4.597, 12.729], [0.956, 6.662, 16.748], [9.1, 9.144, 16.077], [9.9, 7.69, 18.768], [10.275, 3.476, 16.013], [9.308, 5.586, 14.788], [4.192, 5.73, 15.176], [8.658, 4.852, 16.426], [0.922, 8.905, 16.813], [4.718, 1.095, 16.935], [3.083, 1.404, 15.337], [5.243, 2.248, 14.738], [1.271, 5.347, 14.82], [8.046, 6.748, 16.971], [8.676, 6.512, 12.78], [2.568, 7.796, 18.53], [7.174, 8.607, 16.898], [2.348, 9.658, 14.875], [5.626, 4.262, 13.809]]}, "run_times": ["melt and quench of 2 cells with the learned potential PET-MAD, 64 runs (165 atoms): 2,070 to 5,464 s each on 4 vCPUs (AMD EPYC, Intel Xeon).", "r²SCAN relaxation, 128 runs (165 atoms): 116 to 907 s each on 16 vCPUs (AMD EPYC, Intel Xeon).", "HSE06 single point, 4 runs (165 atoms): 551 to 879 s each on 16 vCPUs (AMD EPYC, Intel Xeon)."]}